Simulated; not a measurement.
{"formula": "C8H14ClNO", "space_group": "P2_1", "property": "relaxed structure and formation energy", "method": {"name": "r²SCAN+rVV10", "program": "dft", "known_error": "On molecular and organic crystals with hydrogen in our tests, none with a Hubbard U, it put 14 formation energies 0.1 eV per atom below their measured enthalpies, and made volumes 5% too small, on average. Its competing phases and elements may have used any of our builds. Put on one zero, their energies agreed within 0.13 meV per atom in nine of ten, but about one magnetic run in fifty ended in another state."}, "notes": ["The hull is built from a list of measured and predicted phases of these elements, in the same method. Most of those were relaxed by a learned potential and then loosely by DFT, which in a few left the potential's cell as it was.", "The formation energy leaves out zero-point energy, which matters with so much hydrogen, and in our tests those of compounds rich in N–H bonds lay 0.06 to 0.19 eV per atom below their measured enthalpies.", "The cohesive energy is relative to free atoms, and not to free molecules.", "An organic compound can lie far above the hull and still keep, since its bonds change only over high barriers.", "The groups are judged by their atoms' distances, and leave out bonds to metals.", "A label such as C1 counts that element's sites, in the structure's order.", "The formation energy is relative to graphite, H₂ molecules, O₂ molecules, N₂ molecules and Cl₂ molecules.", "Our list of phases has no other structure of this formula, so none was compared.", "In a crystal of molecules, the gap in r²SCAN+rVV10 was typically 35 to 45% narrower than by G₀W₀ in our tests."], "values": {"formation_energy_eV_per_atom": -0.307, "energy_above_hull_meV_per_atom": 94, "cohesive_energy_eV_per_atom": 4.44, "band_gap_eV": 4.3, "gap_is_direct": true, "least_direct_gap_eV": 4.3, "density_g_per_cm3": 1.3, "volume_Å3_per_atom": 8.95, "magnetic_order": "none", "covalent_groups_of_non_metals_per_formula_unit": {"C8H12N": 1, "H2O": 1}, "dimensions_of_bonding": 0, "is_polar": true, "nearest_neighbours_Å": {"H–O": 0.98, "H–N": 1.04, "C–H": 1.08, "C–C": 1.39, "H–Cl": 2.12}, "neighbours": {"C1 and C8": "3 H at 1.09 to 1.10 Å and 1 C at 1.50 Å", "C2, C4 and C7": "1 H at 1.08 to 1.09 Å and 2 C at 1.39 to 1.40 Å (C–C–C 120 to 122°)", "C3 and C6": "3 C at 1.39 to 1.50 Å", "C5": "2 C at 1.39 Å and 1 N at 1.46 Å", "H1, H2, H4, H5, H7, H10, H11, H13 and H14": "1 C at 1.08 to 1.10 Å", "H3 and H6": "1 O at 0.98 Å, facing 1 Cl at 2.13 to 2.17 Å (O–H···Cl 173 to 175°)", "H8": "1 N at 1.06 Å, facing 1 O at 1.64 Å (N–H···O 168°)", "H9 and H12": "1 N at 1.04 Å, facing 1 Cl at 2.12 to 2.13 Å (N–H···Cl 169 to 172°)", "O": "2 H at 0.98 Å (107° apart)", "N": "3 H (2 at 1.04 and 1 at 1.06 Å) and 1 C at 1.46 Å", "Cl": "4 H (1 at 2.12, 2 at 2.13 and 1 at 2.17 Å)"}, "lowest_mixture_of_other_formulas": [{"formula": "CH4", "space_group": "I-43m", "share_of_atoms": 0.4, "formation_energy_eV_per_atom": -0.258, "structure_is_from": "the Materials Project"}, {"formula": "NH4Cl", "space_group": "P-43m", "share_of_atoms": 0.24, "formation_energy_eV_per_atom": -0.706, "structure_is_from": "the Materials Project"}, {"formula": "C", "share_of_atoms": 0.24}, {"formula": "H2O", "space_group": "R-3", "share_of_atoms": 0.12, "formation_energy_eV_per_atom": -1.067, "structure_is_from": "the Materials Project"}], "energy_above_that_mixture_meV_per_atom": 94}, "structure": {"cell": {"a": 7.409, "b": 7.228, "c": 8.697, "beta": 105.99}, "sites": [["C", "2a", 0.0531, 0, 0.3439], ["C", "2a", 0.0531, 0.5128, 0.4037], ["C", "2a", 0.094, 0.5281, 0.5697], ["C", "2a", 0.1889, 0.5423, 0.324], ["C", "2a", 0.2786, 0.5734, 0.6504], ["C", "2a", 0.3724, 0.5903, 0.4066], ["C", "2a", 0.416, 0.6053, 0.5726], ["C", "2a", 0.4839, 0.1238, 0.6824], ["H", "2a", -0.0059, 0.4061, 0.7577], ["H", "2a", 0.0891, 0.9783, 0.6642], ["H", "2a", 0.0216, 0.7909, 0.9774], ["H", "2a", 0.091, 0.1313, 0.2981], ["H", "2a", 0.1795, 0.9404, 0.4237], ["H", "2a", 0.1746, 0.9434, 0.9837], ["H", "2a", 0.1524, 0.531, 0.1949], ["H", "2a", 0.2494, 0.6777, 0.8698], ["H", "2a", 0.3139, 0.4561, 0.8755], ["H", "2a", 0.3571, 0.1881, 0.607], ["H", "2a", 0.4443, -0.0062, 0.7291], ["H", "2a", 0.4699, 0.6231, 0.8708], ["H", "2a", 0.4429, 0.1421, 0.3581], ["H", "2a", 0.4583, 0.7126, 0.214], ["O", "2a", 0.1519, 0.8099, 0.9771], ["N", "2a", 0.3308, 0.5832, 0.8246], ["Cl", "2a", 0.2594, 0.2258, 0.0092]], "relaxed_in": "r²SCAN+rVV10", "before_relaxation": {"source": "a measured one from the Crystallography Open Database", "space_group": "P2_1", "cell": {"a": 7.515, "b": 7.441, "c": 9.019, "beta": 102.87}, "sites": [["C", "2a", 0.0326, 0, 0.3183], ["C", "2a", 0.0844, 0.5097, 0.4399], ["C", "2a", 0.1147, 0.5328, 0.5962], ["C", "2a", 0.2171, 0.5406, 0.3597], ["C", "2a", 0.2901, 0.5864, 0.6684], ["C", "2a", 0.3914, 0.596, 0.4335], ["C", "2a", 0.4259, 0.6193, 0.5904], ["C", "2a", 0.4637, 0.1286, 0.6542], ["H", "2a", 0.0086, 0.4123, 0.7599], ["H", "2a", 0.0302, 0.9717, 0.6127], ["H", "2a", 0.033, 0.8339, 0.952], ["H", "2a", 0.0601, 0.1103, 0.2729], ["H", "2a", 0.1403, 0.9566, 0.3872], ["H", "2a", 0.157, 0.9569, 0.959], ["H", "2a", 0.1902, 0.5242, 0.2548], ["H", "2a", 0.2624, 0.6887, 0.8617], ["H", "2a", 0.3174, 0.5012, 0.8774], ["H", "2a", 0.3661, 0.1971, 0.5929], ["H", "2a", 0.4172, 0.0156, 0.6803], ["H", "2a", 0.4505, 0.6392, 0.866], ["H", "2a", 0.4595, 0.157, 0.3569], ["H", "2a", 0.485, 0.6941, 0.2546], ["O", "2a", 0.1341, 0.8512, 0.9474], ["N", "2a", 0.3345, 0.6058, 0.8348], ["Cl", "2a", 0.2706, 0.2519, 0.0154]]}}, "measured": ["Measured at 293 K: a = 7.515 Å, b = 7.441 Å, c = 9.019 Å and β = 102.87° (Smirani and Rzaigui, Acta Crystallographica E, 2009; COD 2220511). The relaxed volume is 8.9% smaller. In the measured cell, the relaxed fractional coordinates put the farthest atom 0.58 Å from its measured place."], "notes_on_the_results": {"notes": ["DFT reaches this structure both by itself and after a learned potential has taken the relaxation's first steps. No distortion of lower symmetry was looked for, except any that an order of spins or orbitals brings, so the crystal may be unstable against one.", "Its volume ends 9% smaller than in the measured structure from which it began. The calculation leaves out thermal and zero-point expansion.", "The strongest bonds, judged by their lengths, form separate C₈H₁₂N and H₂O groups and single Cl atoms, and the shortest contact between those is H–O at 1.64 Å. Between atoms other than H it is O–N at 2.68 Å.", "No moments survive from a start with parallel spins.", "The band gap is direct, at Γ."]}, "run_times": {"relaxation_and_ground_state": ["The learned potential PET-MAD, first guess at the structure, which DFT may not use (50 atoms): 34 s on 4 vCPUs (AMD EPYC).", "r²SCAN+rVV10 single point, 2 runs (50 atoms, 3×3×3 k-mesh, spin-polarised): 12 to 13 s each on 16 vCPUs (AMD EPYC).", "r²SCAN+rVV10 relaxation, 5 runs (50 atoms): from 6 s (24 k-points, 2 steps) to 28 s (90 k-points, 2 steps) on 16 vCPUs (AMD EPYC), summing to 99 s.", "r²SCAN+rVV10 single point with band energies, 3 runs (50 atoms, 24 k-points): from 10 s (bands at 10 k-points) to 23 s (bands at 74 k-points) on 16 vCPUs (AMD EPYC), summing to 46 s.", "Together these used 48 vCPU-minutes."]}}